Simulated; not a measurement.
{"series": "Cu in the voids of amorphous equal alloys of Zr", "what_changes": "the other metal", "about": "These values are gathered from the members' own records, and the series may have further members that aren't given here. A pair of members is compared in the methods that have both. The methods disagree on it if two put it in opposite orders, each by more than any stated margin, and it's otherwise too close to tell if one is within that margin. Signs are counted likewise. A percentage is null where the mean size is within the margin. Agreement between methods doesn't show that they're right.", "quantities": [{"quantity": "the mean solution energy of an extra atom that was put into a void, against its element, in eV", "methods_and_checks": ["Plane-wave PAW DFT, on paths that a learned potential proposed, in cells of 100 to 120 atoms that learned potentials quenched. The other methods are single points on them, and PBEsol's and RPBE's are scaled to their own volumes. This missed its check. In 16 scored cases in glasses of metals alone, the main method's mean barrier was on average 48% from the measured activation energy of diffusion (Hahn et al., 1987; Dörner and Mehrer, 1991; Sharma et al., 1994; Faupel et al., 2003; Rigoni et al., 2024), and too low in all, where our mark was 20%. So these single hops' barriers and rates shouldn't be taken for those of long-range diffusion. Changes between guests in one glass were off by a mean of 0.18 eV, or 65% of their measured size, and 8 of the 8 over 0.3 eV had the right sign. Ag's mean barrier in CuZr was 32% over a doubtful measurement that we had set aside beforehand. No solution energy was checked. Sites differ, so in nitrides and carbides a case's mean solution energy has a standard error of about 0.24 eV (34% of its typical size), and its mean barrier one of 0.23 eV (18%). In other hosts those are 0.16 eV (26%) and 0.18 eV (16%)."]}, {"quantity": "the mean barrier of the lowest single hop that was found from where it came to rest, in eV", "methods_and_checks": ["Plane-wave PAW DFT, on paths that a learned potential proposed, in cells of 100 to 120 atoms that learned potentials quenched. The other methods are single points on them, and PBEsol's and RPBE's are scaled to their own volumes. This missed its check. In 16 scored cases in glasses of metals alone, the main method's mean barrier was on average 48% from the measured activation energy of diffusion (Hahn et al., 1987; Dörner and Mehrer, 1991; Sharma et al., 1994; Faupel et al., 2003; Rigoni et al., 2024), and too low in all, where our mark was 20%. So these single hops' barriers and rates shouldn't be taken for those of long-range diffusion. Changes between guests in one glass were off by a mean of 0.18 eV, or 65% of their measured size, and 8 of the 8 over 0.3 eV had the right sign. Ag's mean barrier in CuZr was 32% over a doubtful measurement that we had set aside beforehand. No solution energy was checked. Sites differ, so in nitrides and carbides a case's mean solution energy has a standard error of about 0.24 eV (34% of its typical size), and its mean barrier one of 0.23 eV (18%). In other hosts those are 0.16 eV (26%) and 0.18 eV (16%)."], "members": [{"member": "amorphous Co₅₀Zr₅₀"}, {"member": "amorphous Ni₅₀Zr₅₀", "r²SCAN": 0.72, "PBEsol": 0.71, "RPBE": 0.67}, {"member": "amorphous Cu₅₀Zr₅₀", "note": "Its record has doubts on 1 of 6 places.", "r²SCAN": 0.71, "PBEsol": 0.73, "RPBE": 0.68}, {"member": "amorphous Ru₅₀Zr₅₀", "note": "In 1 of 6 places it took a host atom's site.", "r²SCAN": 0.64, "PBEsol": 0.66, "RPBE": 0.62}]}, {"quantity": "the mean energy at that hop's top, against the guest's element, in eV", "methods_and_checks": ["Plane-wave PAW DFT, on paths that a learned potential proposed, in cells of 100 to 120 atoms that learned potentials quenched. The other methods are single points on them, and PBEsol's and RPBE's are scaled to their own volumes. This missed its check. In 16 scored cases in glasses of metals alone, the main method's mean barrier was on average 48% from the measured activation energy of diffusion (Hahn et al., 1987; Dörner and Mehrer, 1991; Sharma et al., 1994; Faupel et al., 2003; Rigoni et al., 2024), and too low in all, where our mark was 20%. So these single hops' barriers and rates shouldn't be taken for those of long-range diffusion. Changes between guests in one glass were off by a mean of 0.18 eV, or 65% of their measured size, and 8 of the 8 over 0.3 eV had the right sign. Ag's mean barrier in CuZr was 32% over a doubtful measurement that we had set aside beforehand. No solution energy was checked. Sites differ, so in nitrides and carbides a case's mean solution energy has a standard error of about 0.24 eV (34% of its typical size), and its mean barrier one of 0.23 eV (18%). In other hosts those are 0.16 eV (26%) and 0.18 eV (16%)."], "members": [{"member": "amorphous Co₅₀Zr₅₀"}, {"member": "amorphous Ni₅₀Zr₅₀", "r²SCAN": 0.87, "PBEsol": 0.87, "RPBE": 0.83}, {"member": "amorphous Cu₅₀Zr₅₀", "note": "Its record has doubts on 1 of 6 places.", "r²SCAN": 0.74, "PBEsol": 0.79, "RPBE": 0.73}, {"member": "amorphous Ru₅₀Zr₅₀", "note": "In 1 of 6 places it took a host atom's site.", "r²SCAN": 0.81, "PBEsol": 0.71, "RPBE": 0.74}]}]}